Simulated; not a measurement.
{"formula": "Zn3Sb2(NH3)12S8·2NH3", "space_group": "P-1", "property": "band gap under pressure", "method": {"name": "r²SCAN+rVV10, from cells of slightly less and more volume with the shape and atoms relaxed, at 0 K", "program": "dft", "known_error": "In our tests of r²SCAN on nine mostly stiff crystals without moments, the gap's dE/d ln V was on average 1.0 eV from the measured one and its dE/dP 7 meV per GPa, though a soft crystal's error per GPa can be many times that."}, "notes": ["The slopes leave out spin–orbit coupling, which can change them.", "The remaining notes are on the crystal's structure and ground state.", "In a crystal of molecules, the gap in r²SCAN+rVV10 was typically 35 to 45% narrower than by G₀W₀ in our tests."], "caution": "Some of these results are doubtful; see the notes after them.", "structure": {"cell": {"a": 7.525, "b": 8.11, "c": 12.834, "alpha": 81.85, "beta": 86.02, "gamma": 75.29}, "sites": [["Zn", "1a", 0, 0, 0], ["Zn", "2i", 0.3641, 0.272, 0.5386], ["Sb", "2i", 0.2772, 0.3267, 0.2605], ["N", "2i", 0.0331, 0.7259, 0.9894], ["N", "2i", 0.1646, 0.0171, 0.8516], ["N", "2i", 0.1775, 0.1282, 0.5628], ["N", "2i", 0.2069, 0.5144, 0.5468], ["N", "2i", 0.2542, 0.9233, 0.0849], ["N", "2i", 0.3023, 0.4099, 0.8234], ["N", "2i", 0.4712, 0.7834, 0.3382], ["H", "2i", 0.0702, 0.6546, 0.0601], ["H", "2i", 0.0842, 0.3001, 0.0319], ["H", "2i", 0.0675, 0.178, 0.6096], ["H", "2i", 0.0988, 0.9743, 0.7979], ["H", "2i", 0.0939, 0.5139, 0.596], ["H", "2i", 0.1338, 0.6803, 0.9362], ["H", "2i", 0.1296, 0.1188, 0.4913], ["H", "2i", 0.1741, 0.138, 0.8225], ["H", "2i", 0.1643, 0.5709, 0.4733], ["H", "2i", 0.1675, 0.4441, 0.8041], ["H", "2i", 0.2408, 0.8449, 0.1529], ["H", "2i", 0.2372, 0.0065, 0.5966], ["H", "2i", 0.2981, 0.0242, 0.1038], ["H", "2i", 0.2948, 0.9395, 0.8559], ["H", "2i", 0.2769, 0.5903, 0.5754], ["H", "2i", 0.3083, 0.3869, 0.9033], ["H", "2i", 0.3573, 0.8553, 0.0408], ["H", "2i", 0.3533, 0.5149, 0.8015], ["H", "2i", 0.3722, 0.7159, 0.3435], ["H", "2i", 0.4006, 0.9094, 0.3246], ["H", "2i", 0.4514, 0.2524, 0.7286], ["S", "2i", 0.0845, 0.1451, 0.3098], ["S", "2i", 0.12, 0.6107, 0.2774], ["S", "2i", 0.4124, 0.306, 0.0943], ["S", "2i", 0.4766, 0.7502, 0.6196]], "relaxed_in": "r²SCAN+rVV10", "starting_structure": "a calculated one from the Materials Project"}, "values": {"gap_slope_with_pressure_meV_per_GPa": null, "gap_slope_with_log_volume_eV": null, "least_direct_gap_slope_with_log_volume_eV": null, "hydrostatic_bulk_modulus_GPa": null}, "ground_state": {"method": "r²SCAN+rVV10", "program": "dft", "energy_above_hull_meV_per_atom": 0, "band_gap_eV": 2.6, "band_gap_with_spin_orbit_eV": 2.61, "magnetic_order": "none"}, "notes_on_the_results": {"notes": ["Under pressure the structure rearranges, with atoms moving by up to 0.12 Å, so the numbers that follow may be far off, and don't count as results. With 2% less and more volume (steps of 0.02 in ln V), and the shape and atoms relaxed, the pressure changes by +0.29 and −0.26 GPa, which is a bulk modulus of 13.6 GPa. Each 1% of volume changes a by 0.59%, b by 0.25% and c by 0.19%, and the angles too. The r²SCAN+rVV10 gap changes by −13 meV when squeezed and by 0 meV when stretched. Those make no single slope. The squeezed side alone gives a dE/d ln V of 0.66 eV and the stretched side −0.02, and neither counts as a result. The least direct gap changes by −8 meV when squeezed and by −2 meV when stretched. Those make no single slope. The squeezed side alone gives a dE/d ln V of 0.38 eV and the stretched side −0.10, and neither counts as a result."]}, "run_times": {"this_property": ["r²SCAN+rVV10 relaxation in a fixed cell, 11 runs (69 atoms, 60 k-points): from 62 s (5 steps) to 3.4 min (9 steps) on 16 vCPUs (Intel Xeon), summing to 25 min.", "r²SCAN+rVV10 single point with band energies, 3 runs (69 atoms, 18 k-points, bands at 29 k-points): 25 to 38 s each on 16 vCPUs (Intel Xeon), summing to 94 s.", "Together these used 7.2 vCPU-hours."]}}